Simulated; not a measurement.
{"series": "Fluorite oxides with 6 Ce on cation sites, in a cell of 32 formula units, stress-free", "what_changes": "the host", "about": "These values are gathered from the members' own records, and the series may have further members that aren't given here. A pair of members is compared in the methods that have both. The methods disagree on it if two put it in opposite orders, each by more than any stated margin, and it's otherwise too close to tell if one is within that margin. Signs are counted likewise. A percentage is null where the mean size is within the margin. Agreement between methods doesn't show that they're right.", "quantities": [{"quantity": "the tetragonal (P4₂/nmc) phase's energy over the polar phase's, in meV per formula unit", "methods_and_checks": ["DFT, from structures that the learned potential PET-MAD proposed. Each semilocal functional has its own relaxations, and any other method is a single point on those of r²SCAN+rVV10. The nearest checks against measurements follow, for r²SCAN+rVV10. The tetragonal phase's energy over the monoclinic's at 0 K, against the heats of that change in hot HfO2 and ZrO2: 28% too high on 2 values (mark 30%); the change is 98% off. This missed our marks. Whether the dopants with which one lab found a high remanent polarisation (Y, La, Sr, Ba, Nd, Sm and Er) favour polar over monoclinic HfO2, at 6.25%, more than those with a low one (Al, Ga, In, Mg, Co and Ni): 42 of 42 pairs go the right way. This met our marks. The order within either group wasn't tested. Which way HfO2's phases move with more Y, Sr, Ba, Mg or Ce, against experiment: 5 of 6 go the right way. This met our marks. The wrong one is Mg's."], "members": [{"member": "Hf0.5Zr0.5O2", "note": "Its own record lists a doubt. The cell that is listed as tetragonal is so only on average. It has distorted with the cell's own period, and only 31% of the Hf and Zr that could have eight bonds keep them. An undistorted tetragonal phase would lie higher.", "r²SCAN+rVV10": 5.0, "r²SCAN": 8.5, "PBEsol": 2.8, "LDA": -8.0, "HSE06": 14.0}, {"member": "HfO2", "note": "Its own record lists a doubt. The cell that is listed as tetragonal is so only on average. It has distorted with the cell's own period, and only 23% of the Hf and Zr that could have eight bonds keep them. An undistorted tetragonal phase would lie higher.", "r²SCAN+rVV10": 16.7, "r²SCAN": 19.4, "PBEsol": 13.2, "LDA": 6.3, "HSE06": 23.0}, {"member": "ZrO2", "r²SCAN+rVV10": -7.9, "r²SCAN": -1.2, "PBEsol": -10.8, "LDA": -30.9, "HSE06": 1.5}], "agreement": {"margin": 2.0, "all methods": {"on_each_member's_sign": {"agree": 1, "disagree": 1, "too_close_to_tell": 1}, "on_each_pair's_order": {"agree": 3, "disagree": 0}}, "r²SCAN against r²SCAN+rVV10": {"on_each_member's_sign": {"agree": 2, "disagree": 0, "too_close_to_tell": 1}, "on_each_pair's_order": {"agree": 3, "disagree": 0}, "mean_difference": 4.3, "mean_absolute_difference_as_percent_of_the_mean_size": 43.6, "mean_absolute_difference_in_changes_between_members_as_percent_of_their_mean_size": 16.3}, "PBEsol against r²SCAN+rVV10": {"on_each_member's_sign": {"agree": 3, "disagree": 0}, "on_each_pair's_order": {"agree": 3, "disagree": 0}, "mean_difference": -2.87, "mean_absolute_difference_as_percent_of_the_mean_size": 29.1, "mean_absolute_difference_in_changes_between_members_as_percent_of_their_mean_size": 5.3}, "LDA against r²SCAN+rVV10": {"on_each_member's_sign": {"agree": 2, "disagree": 1}, "on_each_pair's_order": {"agree": 3, "disagree": 0}, "mean_difference": -15.5, "mean_absolute_difference_as_percent_of_the_mean_size": 156.8, "mean_absolute_difference_in_changes_between_members_as_percent_of_their_mean_size": 51.2}, "HSE06 against r²SCAN+rVV10": {"on_each_member's_sign": {"agree": 2, "disagree": 0, "too_close_to_tell": 1}, "on_each_pair's_order": {"agree": 3, "disagree": 0}, "mean_difference": 8.23, "mean_absolute_difference_as_percent_of_the_mean_size": 83.4, "mean_absolute_difference_in_changes_between_members_as_percent_of_their_mean_size": 12.6}}}, {"quantity": "the polar phase's gap, in eV", "methods_and_checks": ["DFT, from structures that the learned potential PET-MAD proposed. Each semilocal functional has its own relaxations, and any other method is a single point on those of r²SCAN+rVV10. The gap counts a defect's level. The nearest checks against measurements follow. The HSE06 gap, against a film of Hf0.5Zr0.5O2: 6% too high on 1 value (mark 10%). This met our marks."], "members": [{"member": "Hf0.5Zr0.5O2", "r²SCAN+rVV10": 2.23, "r²SCAN": 2.2, "PBEsol": 1.96, "LDA": 2.02, "HSE06": 3.79}, {"member": "HfO2", "r²SCAN+rVV10": 2.23, "r²SCAN": 2.19, "PBEsol": 1.96, "LDA": 2.01, "HSE06": 3.8}, {"member": "ZrO2", "r²SCAN+rVV10": 2.24, "r²SCAN": 2.21, "PBEsol": 1.98, "LDA": 2.03, "HSE06": 3.79}], "agreement": {"margin": 0.03, "all methods": {"on_each_member's_sign": {"agree": 3, "disagree": 0}, "on_each_pair's_order": {"agree": 0, "disagree": 0, "too_close_to_tell": 3}}, "r²SCAN against r²SCAN+rVV10": {"on_each_member's_sign": {"agree": 3, "disagree": 0}, "on_each_pair's_order": {"agree": 0, "disagree": 0, "too_close_to_tell": 3}, "mean_difference": -0.0333, "mean_absolute_difference_as_percent_of_the_mean_size": 1.5, "mean_absolute_difference_in_changes_between_members_as_percent_of_their_mean_size": null}, "PBEsol against r²SCAN+rVV10": {"on_each_member's_sign": {"agree": 3, "disagree": 0}, "on_each_pair's_order": {"agree": 0, "disagree": 0, "too_close_to_tell": 3}, "mean_difference": -0.267, "mean_absolute_difference_as_percent_of_the_mean_size": 11.9, "mean_absolute_difference_in_changes_between_members_as_percent_of_their_mean_size": null}, "LDA against r²SCAN+rVV10": {"on_each_member's_sign": {"agree": 3, "disagree": 0}, "on_each_pair's_order": {"agree": 0, "disagree": 0, "too_close_to_tell": 3}, "mean_difference": -0.213, "mean_absolute_difference_as_percent_of_the_mean_size": 9.6, "mean_absolute_difference_in_changes_between_members_as_percent_of_their_mean_size": null}, "HSE06 against r²SCAN+rVV10": {"on_each_member's_sign": {"agree": 3, "disagree": 0}, "on_each_pair's_order": {"agree": 0, "disagree": 0, "too_close_to_tell": 3}, "mean_difference": 1.56, "mean_absolute_difference_as_percent_of_the_mean_size": 69.9, "mean_absolute_difference_in_changes_between_members_as_percent_of_their_mean_size": null}}}, {"quantity": "the barrier to uniform reversal by the tetragonal structure, in meV per formula unit", "methods_and_checks": ["DFT, from structures that the learned potential PET-MAD proposed. Each semilocal functional has its own relaxations, and any other method is a single point on those of r²SCAN+rVV10. A barrier is its top over the starting state, so it leaves out the larger climb from any lower structure on the way. Barriers have no measured values. The nearest checks against measurements follow, for r²SCAN+rVV10. The steepest slope of a uniform reversal's energy against its polarisation, on the route where it's least, against the coercive fields along c of (111) HfO2 films with Ce, Y or Zr: 7.7 times as large on 5 values (mark 50%). This missed our marks. Films switch by nuclei and moving walls."], "members": [{"member": "Hf0.5Zr0.5O2", "r²SCAN+rVV10": 24.1, "r²SCAN": 25.8, "PBEsol": 19.5, "LDA": 13.3, "HSE06": 24.6}, {"member": "HfO2", "r²SCAN+rVV10": 40.7, "r²SCAN": 42.9, "PBEsol": 34.2, "LDA": 28.1, "HSE06": 39.0}, {"member": "ZrO2", "r²SCAN+rVV10": 9.5, "r²SCAN": 10.4, "PBEsol": 8.0, "LDA": 3.7, "HSE06": 10.7}], "agreement": {"margin": 2.0, "all methods": {"on_each_member's_sign": {"agree": 3, "disagree": 0}, "on_each_pair's_order": {"agree": 3, "disagree": 0}}, "r²SCAN against r²SCAN+rVV10": {"on_each_member's_sign": {"agree": 3, "disagree": 0}, "on_each_pair's_order": {"agree": 3, "disagree": 0}, "mean_difference": 1.6, "mean_absolute_difference_as_percent_of_the_mean_size": 6.5, "mean_absolute_difference_in_changes_between_members_as_percent_of_their_mean_size": 4.2}, "PBEsol against r²SCAN+rVV10": {"on_each_member's_sign": {"agree": 3, "disagree": 0}, "on_each_pair's_order": {"agree": 3, "disagree": 0}, "mean_difference": -4.2, "mean_absolute_difference_as_percent_of_the_mean_size": 17.0, "mean_absolute_difference_in_changes_between_members_as_percent_of_their_mean_size": 16.0}, "LDA against r²SCAN+rVV10": {"on_each_member's_sign": {"agree": 3, "disagree": 0}, "on_each_pair's_order": {"agree": 3, "disagree": 0}, "mean_difference": -9.73, "mean_absolute_difference_as_percent_of_the_mean_size": 39.3, "mean_absolute_difference_in_changes_between_members_as_percent_of_their_mean_size": 21.8}, "HSE06 against r²SCAN+rVV10": {"on_each_member's_sign": {"agree": 3, "disagree": 0}, "on_each_pair's_order": {"agree": 3, "disagree": 0}, "mean_difference": 0.0, "mean_absolute_difference_as_percent_of_the_mean_size": 4.6, "mean_absolute_difference_in_changes_between_members_as_percent_of_their_mean_size": 9.3}}}, {"quantity": "the barrier to uniform reversal across the cation planes, in meV per formula unit", "methods_and_checks": ["DFT, from structures that the learned potential PET-MAD proposed. Each semilocal functional has its own relaxations, and any other method is a single point on those of r²SCAN+rVV10. A barrier is its top over the starting state, so it leaves out the larger climb from any lower structure on the way. Barriers have no measured values. The nearest checks against measurements follow, for r²SCAN+rVV10. The steepest slope of a uniform reversal's energy against its polarisation, on the route where it's least, against the coercive fields along c of (111) HfO2 films with Ce, Y or Zr: 7.7 times as large on 5 values (mark 50%). This missed our marks. Films switch by nuclei and moving walls."], "members": [{"member": "Hf0.5Zr0.5O2", "r²SCAN+rVV10": 133.3, "r²SCAN": 145.5, "PBEsol": 138.1, "LDA": 137.1, "HSE06": 164.6}, {"member": "HfO2", "r²SCAN+rVV10": 145.1, "r²SCAN": 157.3, "PBEsol": 148.3, "LDA": 146.0, "HSE06": 176.0}, {"member": "ZrO2", "r²SCAN+rVV10": 120.7, "r²SCAN": 133.0, "PBEsol": 126.7, "LDA": 126.4, "HSE06": 153.0}], "agreement": {"margin": 2.0, "all methods": {"on_each_member's_sign": {"agree": 3, "disagree": 0}, "on_each_pair's_order": {"agree": 3, "disagree": 0}}, "r²SCAN against r²SCAN+rVV10": {"on_each_member's_sign": {"agree": 3, "disagree": 0}, "on_each_pair's_order": {"agree": 3, "disagree": 0}, "mean_difference": 12.2, "mean_absolute_difference_as_percent_of_the_mean_size": 9.2, "mean_absolute_difference_in_changes_between_members_as_percent_of_their_mean_size": 0.4}, "PBEsol against r²SCAN+rVV10": {"on_each_member's_sign": {"agree": 3, "disagree": 0}, "on_each_pair's_order": {"agree": 3, "disagree": 0}, "mean_difference": 4.67, "mean_absolute_difference_as_percent_of_the_mean_size": 3.5, "mean_absolute_difference_in_changes_between_members_as_percent_of_their_mean_size": 11.5}, "LDA against r²SCAN+rVV10": {"on_each_member's_sign": {"agree": 3, "disagree": 0}, "on_each_pair's_order": {"agree": 3, "disagree": 0}, "mean_difference": 3.47, "mean_absolute_difference_as_percent_of_the_mean_size": 2.6, "mean_absolute_difference_in_changes_between_members_as_percent_of_their_mean_size": 19.7}, "HSE06 against r²SCAN+rVV10": {"on_each_member's_sign": {"agree": 3, "disagree": 0}, "on_each_pair's_order": {"agree": 3, "disagree": 0}, "mean_difference": 31.5, "mean_absolute_difference_as_percent_of_the_mean_size": 23.7, "mean_absolute_difference_in_changes_between_members_as_percent_of_their_mean_size": 5.7}}}, {"quantity": "the barrier on the lowest free path found, in meV per formula unit", "methods_and_checks": ["DFT, from structures that the learned potential PET-MAD proposed. Each semilocal functional has its own relaxations, and any other method is a single point on those of r²SCAN+rVV10. A barrier is its top over the starting state, so it leaves out the larger climb from any lower structure on the way. On a free path the rows of atoms needn't reverse in step, so its barrier depends on the cell's size. The main method is r²SCAN+rVV10. The other methods have only the saddle that is highest in the main one. Barriers have no measured values. The nearest checks against measurements follow, for r²SCAN+rVV10. The steepest slope of a uniform reversal's energy against its polarisation, on the route where it's least, against the coercive fields along c of (111) HfO2 films with Ce, Y or Zr: 7.7 times as large on 5 values (mark 50%). This missed our marks. Films switch by nuclei and moving walls."], "members": [{"member": "Hf0.5Zr0.5O2", "r²SCAN+rVV10": 19.5, "r²SCAN": 19.7, "PBEsol": 16.0, "LDA": 10.4, "HSE06": 20.0}, {"member": "HfO2", "note": "Its own record lists a doubt. r²SCAN+rVV10 found no saddle near the free path's top, which was only relaxed across PET-MAD's path, and wasn't relaxed in other functionals. The free path's top lies at 1.03 eV a cell in PET-MAD and 0.82 in r²SCAN+rVV10, where an atom has moved 0.84 Å from the path. So the search is a poor guide here, and it wasn't tested that this saddle still joins the two states.", "r²SCAN+rVV10": 25.7, "HSE06": 30.6}, {"member": "ZrO2", "r²SCAN+rVV10": 7.5, "r²SCAN": 8.7, "PBEsol": 5.7, "LDA": 1.6, "HSE06": 9.2}], "agreement": {"margin": 2.0, "all methods": {"on_each_member's_sign": {"agree": 2, "disagree": 0, "too_close_to_tell": 1}, "on_each_pair's_order": {"agree": 3, "disagree": 0}}, "HSE06 against r²SCAN+rVV10": {"on_each_member's_sign": {"agree": 3, "disagree": 0}, "on_each_pair's_order": {"agree": 3, "disagree": 0}, "mean_difference": 2.37, "mean_absolute_difference_as_percent_of_the_mean_size": 13.5, "mean_absolute_difference_in_changes_between_members_as_percent_of_their_mean_size": 24.2}, "r²SCAN against r²SCAN+rVV10": {"on_each_member's_sign": {"agree": 2, "disagree": 0}, "on_each_pair's_order": {"agree": 1, "disagree": 0}, "mean_difference": 0.7, "mean_absolute_difference_as_percent_of_the_mean_size": 5.2, "mean_absolute_difference_in_changes_between_members_as_percent_of_their_mean_size": 8.3}, "PBEsol against r²SCAN+rVV10": {"on_each_member's_sign": {"agree": 2, "disagree": 0}, "on_each_pair's_order": {"agree": 1, "disagree": 0}, "mean_difference": -2.65, "mean_absolute_difference_as_percent_of_the_mean_size": 19.6, "mean_absolute_difference_in_changes_between_members_as_percent_of_their_mean_size": 14.2}, "LDA against r²SCAN+rVV10": {"on_each_member's_sign": {"agree": 1, "disagree": 0, "too_close_to_tell": 1}, "on_each_pair's_order": {"agree": 1, "disagree": 0}, "mean_difference": -7.5, "mean_absolute_difference_as_percent_of_the_mean_size": 55.6, "mean_absolute_difference_in_changes_between_members_as_percent_of_their_mean_size": 26.7}}}, {"quantity": "the polarisation that reverses by the tetragonal structure, in μC/cm²", "methods_and_checks": ["DFT, from structures that the learned potential PET-MAD proposed. Each semilocal functional has its own relaxations, and any other method is a single point on those of r²SCAN+rVV10. The nearest checks against measurements follow, for r²SCAN+rVV10. The polarisation by the tetragonal route, against spontaneous ones inferred from Y-doped HfO2 films: 12% off on 3 values (mark 20%). This met our marks. That polarisation, against √3 times the remanent one of (111) HfO2 films with Ce, Y or Zr: 2.1 times as large on 5 values (mark 20%); the changes are 46% off; 2 of 2 go the right way. This missed our marks. A remanent value counts only the part of a film that is polar and switches."], "members": [{"member": "Hf0.5Zr0.5O2", "r²SCAN+rVV10": 44.6, "r²SCAN": 42.8, "PBEsol": 44.1, "LDA": 44.6}, {"member": "HfO2", "r²SCAN+rVV10": 45.6, "r²SCAN": 43.7, "PBEsol": 45.1, "LDA": 46.3}, {"member": "ZrO2", "r²SCAN+rVV10": 42.4, "r²SCAN": 40.7, "PBEsol": 42.0, "LDA": 41.1}], "agreement": {"margin": 0.3, "all methods": {"on_each_member's_sign": {"agree": 3, "disagree": 0}, "on_each_pair's_order": {"agree": 3, "disagree": 0}}, "r²SCAN against r²SCAN+rVV10": {"on_each_member's_sign": {"agree": 3, "disagree": 0}, "on_each_pair's_order": {"agree": 3, "disagree": 0}, "mean_difference": -1.8, "mean_absolute_difference_as_percent_of_the_mean_size": 4.1, "mean_absolute_difference_in_changes_between_members_as_percent_of_their_mean_size": 6.3}, "PBEsol against r²SCAN+rVV10": {"on_each_member's_sign": {"agree": 3, "disagree": 0}, "on_each_pair's_order": {"agree": 3, "disagree": 0}, "mean_difference": -0.467, "mean_absolute_difference_as_percent_of_the_mean_size": 1.1, "mean_absolute_difference_in_changes_between_members_as_percent_of_their_mean_size": 3.1}, "LDA against r²SCAN+rVV10": {"on_each_member's_sign": {"agree": 3, "disagree": 0}, "on_each_pair's_order": {"agree": 3, "disagree": 0}, "mean_difference": -0.2, "mean_absolute_difference_as_percent_of_the_mean_size": 1.5, "mean_absolute_difference_in_changes_between_members_as_percent_of_their_mean_size": 62.5}}}, {"quantity": "the polarisation that reverses across the cation planes, in μC/cm²", "methods_and_checks": ["DFT, from structures that the learned potential PET-MAD proposed. Each semilocal functional has its own relaxations, and any other method is a single point on those of r²SCAN+rVV10. The nearest checks against measurements follow, for r²SCAN+rVV10. The polarisation by the tetragonal route, against spontaneous ones inferred from Y-doped HfO2 films: 12% off on 3 values (mark 20%). This met our marks. That polarisation, against √3 times the remanent one of (111) HfO2 films with Ce, Y or Zr: 2.1 times as large on 5 values (mark 20%); the changes are 46% off; 2 of 2 go the right way. This missed our marks. A remanent value counts only the part of a film that is polar and switches."], "members": [{"member": "Hf0.5Zr0.5O2", "r²SCAN+rVV10": 73.2, "r²SCAN": 74.4, "PBEsol": 74.2, "LDA": 75.5}, {"member": "HfO2", "r²SCAN+rVV10": 73.0, "r²SCAN": 74.3, "PBEsol": 73.8, "LDA": 74.6}, {"member": "ZrO2", "r²SCAN+rVV10": 74.6, "r²SCAN": 75.7, "PBEsol": 75.8, "LDA": 78.5}], "agreement": {"margin": 0.3, "all methods": {"on_each_member's_sign": {"agree": 3, "disagree": 0}, "on_each_pair's_order": {"agree": 2, "disagree": 0, "too_close_to_tell": 1}}, "r²SCAN against r²SCAN+rVV10": {"on_each_member's_sign": {"agree": 3, "disagree": 0}, "on_each_pair's_order": {"agree": 2, "disagree": 0, "too_close_to_tell": 1}, "mean_difference": 1.2, "mean_absolute_difference_as_percent_of_the_mean_size": 1.6, "mean_absolute_difference_in_changes_between_members_as_percent_of_their_mean_size": 12.5}, "PBEsol against r²SCAN+rVV10": {"on_each_member's_sign": {"agree": 3, "disagree": 0}, "on_each_pair's_order": {"agree": 2, "disagree": 0, "too_close_to_tell": 1}, "mean_difference": 1.0, "mean_absolute_difference_as_percent_of_the_mean_size": 1.4, "mean_absolute_difference_in_changes_between_members_as_percent_of_their_mean_size": 25.0}, "LDA against r²SCAN+rVV10": {"on_each_member's_sign": {"agree": 3, "disagree": 0}, "on_each_pair's_order": {"agree": 2, "disagree": 0, "too_close_to_tell": 1}, "mean_difference": 2.6, "mean_absolute_difference_as_percent_of_the_mean_size": 3.5, "mean_absolute_difference_in_changes_between_members_as_percent_of_their_mean_size": 143.8}}}]}